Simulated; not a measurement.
{"series": "On GaF₃(01-12) with one added GaF₃ unit, one Ga atom takes one NMe₂ after another", "what_changes": "their number", "about": "These values are gathered from the members' own records, and the series may have further members that aren't given here. A pair of members is compared in the methods that have both. The methods disagree on it if two put it in opposite orders, each by more than any stated margin, and it's otherwise too close to tell if one is within that margin. Signs are counted likewise. A percentage is null where the mean size is within the margin. Agreement between methods doesn't show that they're right.", "quantities": [{"quantity": "the energy to take up the last ligand from its acid, in eV", "methods_and_checks": ["A model of a step in thermal atomic layer etching. Materials and reagents are varied systematically, so this pair needn't be a known or workable etch. Each value is the energy of its equation's right side less the left, so a large positive one is a very unfavourable step. What isn't in square brackets is a gas. Each gas is the one written molecule, though some would condense or form dimers, as those of Al and Ga do strongly. Plane-wave PAW DFT, with no zero-point terms. Learned potentials proposed the structures, r²SCAN+rVV10 converged them, and any other method is a single point on those. RPBE has no dispersion term, so can put a state that dispersion binds, as it does a large adsorbed molecule, far too high. This sort missed our check against the temperatures at which chlorosilanes and TiCl₄ begin to etch fluoride powders, which tests only an order. Over 17 cases, the energy of an atom's whole removal from one flat face in r²SCAN+rVV10 put 28 of 38 like pairs (74%) in the measured order, where the mark was 75% and chance gives 50%. Those cases rest on seven slabs, and no other ligand or sort of surface was tested. With two or more ligands on the atom, one search alone can miss a far lower form. "], "members": [{"member": "1", "note": "[surface] + HNMe₂ → [Ga with 1 NMe₂] + HF. NMe₂ is dimethylamide. By a learned potential, the surface with 1 NMe₂ on its Ga atom and 1 F fewer is metastable by about 1.0 eV.", "r²SCAN+rVV10": -0.37, "HSE06-D3(BJ)": -0.39, "rev-vdW-DF2": -0.44, "RPBE": 0.24, "ωB97M-V": -0.43}, {"member": "2", "note": "[Ga with 1 NMe₂] + HNMe₂ → [Ga with 2 NMe₂] + HF. NMe₂ is dimethylamide. By a learned potential, the surface with 1 NMe₂ on its Ga atom and 1 F fewer is metastable by about 1.0 eV.", "r²SCAN+rVV10": -0.27, "HSE06-D3(BJ)": -0.31, "rev-vdW-DF2": -0.36, "RPBE": 0.35, "ωB97M-V": -0.34}, {"member": "3", "note": "[Ga with 2 NMe₂] + HNMe₂ → [Ga with 3 NMe₂] + HF. NMe₂ is dimethylamide. By a learned potential, the surface with 2 NMe₂ on its Ga atom and 2 F fewer is metastable by about 0.4 eV.", "r²SCAN+rVV10": 0.96, "HSE06-D3(BJ)": 0.84, "rev-vdW-DF2": 0.84, "RPBE": 1.21}], "agreement": {"margin": 0.03, "all methods but RPBE": {"on_each_member's_sign": {"agree": 3, "disagree": 0}, "on_each_pair's_order": {"agree": 3, "disagree": 0}}, "all methods": {"on_each_member's_sign": {"agree": 1, "disagree": 2}, "on_each_pair's_order": {"agree": 3, "disagree": 0}}, "HSE06-D3(BJ) against r²SCAN+rVV10": {"on_each_member's_sign": {"agree": 3, "disagree": 0}, "on_each_pair's_order": {"agree": 3, "disagree": 0}, "mean_difference": -0.06, "mean_absolute_difference_as_percent_of_the_mean_size": 11.2, "mean_absolute_difference_in_changes_between_members_as_percent_of_their_mean_size": 7.5}, "rev-vdW-DF2 against r²SCAN+rVV10": {"on_each_member's_sign": {"agree": 3, "disagree": 0}, "on_each_pair's_order": {"agree": 3, "disagree": 0}, "mean_difference": -0.0933, "mean_absolute_difference_as_percent_of_the_mean_size": 17.5, "mean_absolute_difference_in_changes_between_members_as_percent_of_their_mean_size": 3.8}, "ωB97M-V against r²SCAN+rVV10": {"on_each_member's_sign": {"agree": 2, "disagree": 0}, "on_each_pair's_order": {"agree": 1, "disagree": 0}, "mean_difference": -0.065, "mean_absolute_difference_as_percent_of_the_mean_size": 20.3, "mean_absolute_difference_in_changes_between_members_as_percent_of_their_mean_size": 10.0}, "RPBE against r²SCAN+rVV10": {"on_each_member's_sign": {"agree": 1, "disagree": 2}, "on_each_pair's_order": {"agree": 3, "disagree": 0}, "mean_difference": 0.493, "mean_absolute_difference_as_percent_of_the_mean_size": 92.5, "mean_absolute_difference_in_changes_between_members_as_percent_of_their_mean_size": 27.8}}}, {"quantity": "the energy for the atom to leave with its ligands, in eV", "methods_and_checks": ["A model of a step in thermal atomic layer etching. Materials and reagents are varied systematically, so this pair needn't be a known or workable etch. Each value is the energy of its equation's right side less the left, so a large positive one is a very unfavourable step. What isn't in square brackets is a gas. Each gas is the one written molecule, though some would condense or form dimers, as those of Al and Ga do strongly. Plane-wave PAW DFT, with no zero-point terms. Learned potentials proposed the structures, r²SCAN+rVV10 converged them, and any other method is a single point on those. RPBE has no dispersion term, so can put a state that dispersion binds, as it does a large adsorbed molecule, far too high. This sort missed our check against the temperatures at which chlorosilanes and TiCl₄ begin to etch fluoride powders, which tests only an order. Over 17 cases, the energy of an atom's whole removal from one flat face in r²SCAN+rVV10 put 28 of 38 like pairs (74%) in the measured order, where the mark was 75% and chance gives 50%. Those cases rest on seven slabs, and no other ligand or sort of surface was tested. With two or more ligands on the atom, one search alone can miss a far lower form. "], "members": [{"member": "1", "note": "[Ga with 1 NMe₂] → [vacancy] + GaF₂(NMe₂). By a learned potential, the surface with 1 NMe₂ on its Ga atom and 1 F fewer is metastable by about 1.0 eV.", "r²SCAN+rVV10": 3.6, "HSE06-D3(BJ)": 3.07, "rev-vdW-DF2": 2.79, "RPBE": 1.03, "ωB97M-V": 3.44}, {"member": "2", "note": "[Ga with 2 NMe₂] → [vacancy] + GaF(NMe₂)₂. By a learned potential, the surface with 2 NMe₂ on its Ga atom and 2 F fewer is metastable by about 0.4 eV.", "r²SCAN+rVV10": 4.41, "HSE06-D3(BJ)": 3.86, "rev-vdW-DF2": 3.64, "RPBE": 1.34, "ωB97M-V": 4.29}, {"member": "3", "note": "[Ga with 3 NMe₂] → [vacancy] + Ga(NMe₂)₃.", "r²SCAN+rVV10": 4.18, "HSE06-D3(BJ)": 3.7, "rev-vdW-DF2": 3.49, "RPBE": 1.04}], "agreement": {"margin": 0.03, "all methods but RPBE": {"on_each_member's_sign": {"agree": 3, "disagree": 0}, "on_each_pair's_order": {"agree": 3, "disagree": 0}}, "all methods": {"on_each_member's_sign": {"agree": 3, "disagree": 0}, "on_each_pair's_order": {"agree": 2, "disagree": 0, "too_close_to_tell": 1}}, "HSE06-D3(BJ) against r²SCAN+rVV10": {"on_each_member's_sign": {"agree": 3, "disagree": 0}, "on_each_pair's_order": {"agree": 3, "disagree": 0}, "mean_difference": -0.52, "mean_absolute_difference_as_percent_of_the_mean_size": 12.8, "mean_absolute_difference_in_changes_between_members_as_percent_of_their_mean_size": 8.6}, "rev-vdW-DF2 against r²SCAN+rVV10": {"on_each_member's_sign": {"agree": 3, "disagree": 0}, "on_each_pair's_order": {"agree": 3, "disagree": 0}, "mean_difference": -0.757, "mean_absolute_difference_as_percent_of_the_mean_size": 18.6, "mean_absolute_difference_in_changes_between_members_as_percent_of_their_mean_size": 14.8}, "ωB97M-V against r²SCAN+rVV10": {"on_each_member's_sign": {"agree": 2, "disagree": 0}, "on_each_pair's_order": {"agree": 1, "disagree": 0}, "mean_difference": -0.14, "mean_absolute_difference_as_percent_of_the_mean_size": 3.5, "mean_absolute_difference_in_changes_between_members_as_percent_of_their_mean_size": 4.9}, "RPBE against r²SCAN+rVV10": {"on_each_member's_sign": {"agree": 3, "disagree": 0}, "on_each_pair's_order": {"agree": 2, "disagree": 0, "too_close_to_tell": 1}, "mean_difference": -2.93, "mean_absolute_difference_as_percent_of_the_mean_size": 72.0, "mean_absolute_difference_in_changes_between_members_as_percent_of_their_mean_size": 70.4}}}, {"quantity": "the energy of the whole removal from this site, in eV", "methods_and_checks": ["A model of a step in thermal atomic layer etching. Materials and reagents are varied systematically, so this pair needn't be a known or workable etch. Each value is the energy of its equation's right side less the left, so a large positive one is a very unfavourable step. What isn't in square brackets is a gas. Each gas is the one written molecule, though some would condense or form dimers, as those of Al and Ga do strongly. Plane-wave PAW DFT, with no zero-point terms. Learned potentials proposed the structures, r²SCAN+rVV10 converged them, and any other method is a single point on those. RPBE has no dispersion term, so can put a state that dispersion binds, as it does a large adsorbed molecule, far too high. This sort missed our check against the temperatures at which chlorosilanes and TiCl₄ begin to etch fluoride powders, which tests only an order. Over 17 cases, the energy of an atom's whole removal from one flat face in r²SCAN+rVV10 put 28 of 38 like pairs (74%) in the measured order, where the mark was 75% and chance gives 50%. Those cases rest on seven slabs, and no other ligand or sort of surface was tested. With two or more ligands on the atom, one search alone can miss a far lower form. "], "members": [{"member": "1", "note": "[surface] + HNMe₂ → [vacancy] + GaF₂(NMe₂) + HF.", "r²SCAN+rVV10": 3.23, "HSE06-D3(BJ)": 2.68, "rev-vdW-DF2": 2.34, "RPBE": 1.27, "ωB97M-V": 3.01}, {"member": "2", "note": "[surface] + 2 HNMe₂ → [vacancy] + GaF(NMe₂)₂ + 2 HF.", "r²SCAN+rVV10": 3.77, "HSE06-D3(BJ)": 3.16, "rev-vdW-DF2": 2.84, "RPBE": 1.92, "ωB97M-V": 3.52}, {"member": "3", "note": "[surface] + 3 HNMe₂ → [vacancy] + Ga(NMe₂)₃ + 3 HF.", "r²SCAN+rVV10": 4.51, "HSE06-D3(BJ)": 3.84, "rev-vdW-DF2": 3.53, "RPBE": 2.84, "ωB97M-V": 4.22}], "agreement": {"margin": 0.03, "all methods but RPBE": {"on_each_member's_sign": {"agree": 3, "disagree": 0}, "on_each_pair's_order": {"agree": 3, "disagree": 0}}, "all methods": {"on_each_member's_sign": {"agree": 3, "disagree": 0}, "on_each_pair's_order": {"agree": 3, "disagree": 0}}, "HSE06-D3(BJ) against r²SCAN+rVV10": {"on_each_member's_sign": {"agree": 3, "disagree": 0}, "on_each_pair's_order": {"agree": 3, "disagree": 0}, "mean_difference": -0.61, "mean_absolute_difference_as_percent_of_the_mean_size": 15.9, "mean_absolute_difference_in_changes_between_members_as_percent_of_their_mean_size": 9.4}, "rev-vdW-DF2 against r²SCAN+rVV10": {"on_each_member's_sign": {"agree": 3, "disagree": 0}, "on_each_pair's_order": {"agree": 3, "disagree": 0}, "mean_difference": -0.933, "mean_absolute_difference_as_percent_of_the_mean_size": 24.3, "mean_absolute_difference_in_changes_between_members_as_percent_of_their_mean_size": 7.0}, "ωB97M-V against r²SCAN+rVV10": {"on_each_member's_sign": {"agree": 3, "disagree": 0}, "on_each_pair's_order": {"agree": 3, "disagree": 0}, "mean_difference": -0.253, "mean_absolute_difference_as_percent_of_the_mean_size": 6.6, "mean_absolute_difference_in_changes_between_members_as_percent_of_their_mean_size": 5.5}, "RPBE against r²SCAN+rVV10": {"on_each_member's_sign": {"agree": 3, "disagree": 0}, "on_each_pair's_order": {"agree": 3, "disagree": 0}, "mean_difference": -1.83, "mean_absolute_difference_as_percent_of_the_mean_size": 47.6, "mean_absolute_difference_in_changes_between_members_as_percent_of_their_mean_size": 22.7}}}, {"quantity": "the energy of the whole removal from the bulk crystal, in eV", "methods_and_checks": ["A model of a step in thermal atomic layer etching. Materials and reagents are varied systematically, so this pair needn't be a known or workable etch. Each value is the energy of its equation's right side less the left, so a large positive one is a very unfavourable step. What isn't in square brackets is a gas. Each gas is the one written molecule, though some would condense or form dimers, as those of Al and Ga do strongly. Plane-wave PAW DFT, with no zero-point terms. Learned potentials proposed the structures, r²SCAN+rVV10 converged them, and any other method is a single point on those. RPBE has no dispersion term, so can put a state that dispersion binds, as it does a large adsorbed molecule, far too high. This sort missed our check against the temperatures at which chlorosilanes and TiCl₄ begin to etch fluoride powders, which tests only an order. Over 17 cases, the energy of an atom's whole removal from one flat face in r²SCAN+rVV10 put 28 of 38 like pairs (74%) in the measured order, where the mark was 75% and chance gives 50%. Those cases rest on seven slabs, and no other ligand or sort of surface was tested. With two or more ligands on the atom, one search alone can miss a far lower form. "], "members": [{"member": "1", "note": "[Ga's share of the crystal] + HNMe₂ → GaF₂(NMe₂) + HF.", "r²SCAN+rVV10": 3.16, "HSE06-D3(BJ)": 2.72, "rev-vdW-DF2": 2.4, "RPBE": 1.46, "ωB97M-V": 2.96}, {"member": "2", "note": "[Ga's share of the crystal] + 2 HNMe₂ → GaF(NMe₂)₂ + 2 HF.", "r²SCAN+rVV10": 3.7, "HSE06-D3(BJ)": 3.2, "rev-vdW-DF2": 2.9, "RPBE": 2.12, "ωB97M-V": 3.47}, {"member": "3", "note": "[Ga's share of the crystal] + 3 HNMe₂ → Ga(NMe₂)₃ + 3 HF.", "r²SCAN+rVV10": 4.43, "HSE06-D3(BJ)": 3.89, "rev-vdW-DF2": 3.59, "RPBE": 3.03, "ωB97M-V": 4.17}], "agreement": {"margin": 0.03, "all methods but RPBE": {"on_each_member's_sign": {"agree": 3, "disagree": 0}, "on_each_pair's_order": {"agree": 3, "disagree": 0}}, "all methods": {"on_each_member's_sign": {"agree": 3, "disagree": 0}, "on_each_pair's_order": {"agree": 3, "disagree": 0}}, "HSE06-D3(BJ) against r²SCAN+rVV10": {"on_each_member's_sign": {"agree": 3, "disagree": 0}, "on_each_pair's_order": {"agree": 3, "disagree": 0}, "mean_difference": -0.493, "mean_absolute_difference_as_percent_of_the_mean_size": 13.1, "mean_absolute_difference_in_changes_between_members_as_percent_of_their_mean_size": 7.9}, "rev-vdW-DF2 against r²SCAN+rVV10": {"on_each_member's_sign": {"agree": 3, "disagree": 0}, "on_each_pair's_order": {"agree": 3, "disagree": 0}, "mean_difference": -0.8, "mean_absolute_difference_as_percent_of_the_mean_size": 21.3, "mean_absolute_difference_in_changes_between_members_as_percent_of_their_mean_size": 6.3}, "ωB97M-V against r²SCAN+rVV10": {"on_each_member's_sign": {"agree": 3, "disagree": 0}, "on_each_pair's_order": {"agree": 3, "disagree": 0}, "mean_difference": -0.23, "mean_absolute_difference_as_percent_of_the_mean_size": 6.1, "mean_absolute_difference_in_changes_between_members_as_percent_of_their_mean_size": 4.7}, "RPBE against r²SCAN+rVV10": {"on_each_member's_sign": {"agree": 3, "disagree": 0}, "on_each_pair's_order": {"agree": 3, "disagree": 0}, "mean_difference": -1.56, "mean_absolute_difference_as_percent_of_the_mean_size": 41.5, "mean_absolute_difference_in_changes_between_members_as_percent_of_their_mean_size": 23.6}}}, {"quantity": "the energy to take up the last ligand from another reagent, in eV", "methods_and_checks": ["A model of a step in thermal atomic layer etching. Materials and reagents are varied systematically, so this pair needn't be a known or workable etch. Each value is the energy of its equation's right side less the left, so a large positive one is a very unfavourable step. What isn't in square brackets is a gas. Each gas is the one written molecule, though some would condense or form dimers, as those of Al and Ga do strongly. Plane-wave PAW DFT, with no zero-point terms. Learned potentials proposed the structures, r²SCAN+rVV10 converged them, and any other method is a single point on those. RPBE has no dispersion term, so can put a state that dispersion binds, as it does a large adsorbed molecule, far too high. This sort missed our check against the temperatures at which chlorosilanes and TiCl₄ begin to etch fluoride powders, which tests only an order. Over 17 cases, the energy of an atom's whole removal from one flat face in r²SCAN+rVV10 put 28 of 38 like pairs (74%) in the measured order, where the mark was 75% and chance gives 50%. Those cases rest on seven slabs, and no other ligand or sort of surface was tested. With two or more ligands on the atom, one search alone can miss a far lower form. "], "members": [{"member": "1", "note": "[surface] + Ga(NMe₂)₃ → [Ga with 1 NMe₂] + GaF(NMe₂)₂. By a learned potential, the surface with 1 NMe₂ on its Ga atom and 1 F fewer is metastable by about 1.0 eV.", "r²SCAN+rVV10": -1.1, "HSE06-D3(BJ)": -1.07, "rev-vdW-DF2": -1.14, "RPBE": -0.68, "ωB97M-V": -1.12}, {"member": "2", "note": "[Ga with 1 NMe₂] + Ga(NMe₂)₃ → [Ga with 2 NMe₂] + GaF(NMe₂)₂. By a learned potential, the surface with 1 NMe₂ on its Ga atom and 1 F fewer is metastable by about 1.0 eV.", "r²SCAN+rVV10": -1.0, "HSE06-D3(BJ)": -0.99, "rev-vdW-DF2": -1.05, "RPBE": -0.56, "ωB97M-V": -1.04}, {"member": "3", "note": "[Ga with 2 NMe₂] + Ga(NMe₂)₃ → [Ga with 3 NMe₂] + GaF(NMe₂)₂. By a learned potential, the surface with 2 NMe₂ on its Ga atom and 2 F fewer is metastable by about 0.4 eV.", "r²SCAN+rVV10": 0.22, "HSE06-D3(BJ)": 0.15, "rev-vdW-DF2": 0.15, "RPBE": 0.3}], "agreement": {"margin": 0.03, "all methods but RPBE": {"on_each_member's_sign": {"agree": 3, "disagree": 0}, "on_each_pair's_order": {"agree": 3, "disagree": 0}}, "all methods": {"on_each_member's_sign": {"agree": 3, "disagree": 0}, "on_each_pair's_order": {"agree": 3, "disagree": 0}}, "HSE06-D3(BJ) against r²SCAN+rVV10": {"on_each_member's_sign": {"agree": 3, "disagree": 0}, "on_each_pair's_order": {"agree": 3, "disagree": 0}, "mean_difference": -0.01, "mean_absolute_difference_as_percent_of_the_mean_size": 4.7, "mean_absolute_difference_in_changes_between_members_as_percent_of_their_mean_size": 7.6}, "rev-vdW-DF2 against r²SCAN+rVV10": {"on_each_member's_sign": {"agree": 3, "disagree": 0}, "on_each_pair's_order": {"agree": 3, "disagree": 0}, "mean_difference": -0.0533, "mean_absolute_difference_as_percent_of_the_mean_size": 6.9, "mean_absolute_difference_in_changes_between_members_as_percent_of_their_mean_size": 2.3}, "ωB97M-V against r²SCAN+rVV10": {"on_each_member's_sign": {"agree": 2, "disagree": 0}, "on_each_pair's_order": {"agree": 1, "disagree": 0}, "mean_difference": -0.03, "mean_absolute_difference_as_percent_of_the_mean_size": 2.9, "mean_absolute_difference_in_changes_between_members_as_percent_of_their_mean_size": 20.0}, "RPBE against r²SCAN+rVV10": {"on_each_member's_sign": {"agree": 3, "disagree": 0}, "on_each_pair's_order": {"agree": 3, "disagree": 0}, "mean_difference": 0.313, "mean_absolute_difference_as_percent_of_the_mean_size": 40.5, "mean_absolute_difference_in_changes_between_members_as_percent_of_their_mean_size": 27.3}}}, {"quantity": "the energy of the whole removal from this site by that reagent, in eV", "methods_and_checks": ["A model of a step in thermal atomic layer etching. Materials and reagents are varied systematically, so this pair needn't be a known or workable etch. Each value is the energy of its equation's right side less the left, so a large positive one is a very unfavourable step. What isn't in square brackets is a gas. Each gas is the one written molecule, though some would condense or form dimers, as those of Al and Ga do strongly. Plane-wave PAW DFT, with no zero-point terms. Learned potentials proposed the structures, r²SCAN+rVV10 converged them, and any other method is a single point on those. RPBE has no dispersion term, so can put a state that dispersion binds, as it does a large adsorbed molecule, far too high. This sort missed our check against the temperatures at which chlorosilanes and TiCl₄ begin to etch fluoride powders, which tests only an order. Over 17 cases, the energy of an atom's whole removal from one flat face in r²SCAN+rVV10 put 28 of 38 like pairs (74%) in the measured order, where the mark was 75% and chance gives 50%. Those cases rest on seven slabs, and no other ligand or sort of surface was tested. With two or more ligands on the atom, one search alone can miss a far lower form. "], "members": [{"member": "1", "note": "[surface] + Ga(NMe₂)₃ → [vacancy] + GaF₂(NMe₂) + GaF(NMe₂)₂.", "r²SCAN+rVV10": 2.5, "HSE06-D3(BJ)": 1.99, "rev-vdW-DF2": 1.65, "RPBE": 0.36, "ωB97M-V": 2.32}, {"member": "2", "note": "[surface] + 2 Ga(NMe₂)₃ → [vacancy] + 3 GaF(NMe₂)₂.", "r²SCAN+rVV10": 2.3, "HSE06-D3(BJ)": 1.79, "rev-vdW-DF2": 1.45, "RPBE": 0.1, "ωB97M-V": 2.12}, {"member": "3", "note": "[surface] + 2 Ga(NMe₂)₃ → [vacancy] + 3 GaF(NMe₂)₂.", "r²SCAN+rVV10": 2.3, "HSE06-D3(BJ)": 1.79, "rev-vdW-DF2": 1.45, "RPBE": 0.1, "ωB97M-V": 2.12}], "agreement": {"margin": 0.03, "all methods but RPBE": {"on_each_member's_sign": {"agree": 3, "disagree": 0}, "on_each_pair's_order": {"agree": 2, "disagree": 0, "too_close_to_tell": 1}}, "all methods": {"on_each_member's_sign": {"agree": 3, "disagree": 0}, "on_each_pair's_order": {"agree": 2, "disagree": 0, "too_close_to_tell": 1}}, "HSE06-D3(BJ) against r²SCAN+rVV10": {"on_each_member's_sign": {"agree": 3, "disagree": 0}, "on_each_pair's_order": {"agree": 2, "disagree": 0, "too_close_to_tell": 1}, "mean_difference": -0.51, "mean_absolute_difference_as_percent_of_the_mean_size": 21.5, "mean_absolute_difference_in_changes_between_members_as_percent_of_their_mean_size": 0.0}, "rev-vdW-DF2 against r²SCAN+rVV10": {"on_each_member's_sign": {"agree": 3, "disagree": 0}, "on_each_pair's_order": {"agree": 2, "disagree": 0, "too_close_to_tell": 1}, "mean_difference": -0.85, "mean_absolute_difference_as_percent_of_the_mean_size": 35.9, "mean_absolute_difference_in_changes_between_members_as_percent_of_their_mean_size": 0.0}, "ωB97M-V against r²SCAN+rVV10": {"on_each_member's_sign": {"agree": 3, "disagree": 0}, "on_each_pair's_order": {"agree": 2, "disagree": 0, "too_close_to_tell": 1}, "mean_difference": -0.18, "mean_absolute_difference_as_percent_of_the_mean_size": 7.6, "mean_absolute_difference_in_changes_between_members_as_percent_of_their_mean_size": 0.0}, "RPBE against r²SCAN+rVV10": {"on_each_member's_sign": {"agree": 3, "disagree": 0}, "on_each_pair's_order": {"agree": 2, "disagree": 0, "too_close_to_tell": 1}, "mean_difference": -2.18, "mean_absolute_difference_as_percent_of_the_mean_size": 92.1, "mean_absolute_difference_in_changes_between_members_as_percent_of_their_mean_size": 30.0}}}]}